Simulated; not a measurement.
{"series": "Capture at the levels of As_Si–N_i in silicon", "what_changes": "the charge", "about": "These values are gathered from the members' own records, and the series may have further members that aren't given here. A pair of members is compared in the methods that have both. The methods disagree on it if two put it in opposite orders, each by more than any stated margin, and it's otherwise too close to tell if one is within that margin. Signs are counted likewise. A percentage is null where the mean size is within the margin. Agreement between methods doesn't show that they're right.", "quantities": [{"quantity": "the level above the valence band, in eV", "methods_and_checks": ["DFT, in supercells of 120 to 224 sites, with the screened hybrid HSE06, r²SCAN with 1/ε∞ of exact exchange (DD-r²SCAN), the middle-range hybrid HISS and plain r²SCAN. Each has its own band edges and its own curves, along the line between the two charges' minima. A small v is a vacancy. HSE06's levels passed their lab check, missing 55 measured ones, mostly in Si, Ge and GaN, by 0.13 eV on average (10% of the gap), while HISS's and r²SCAN's failed it. HSE06's differences within a host missed by 0.14 eV, nearly their own mean size, its only three in oxides were about 0.4 eV too shallow, and no gate oxide or silicon nitride was checked."], "members": [{"member": "(+2/+1)", "note": "+1 is never the stable charge. Its own record has further notes. It's outside the gap in r²SCAN.", "HSE06": 0.23, "DD-r²SCAN": 0.15, "HISS": 0.38, "r²SCAN": -0.03}, {"member": "(+1/0)", "note": "+1 is never the stable charge. It's outside the gap in r²SCAN.", "HSE06": 0.09, "DD-r²SCAN": 0.09, "HISS": 0.25, "r²SCAN": -0.1}], "agreement": {"margin": 0.03, "all methods": {"on_each_member's_sign": {"agree": 0, "disagree": 1, "too_close_to_tell": 1}, "on_each_pair's_order": {"agree": 1, "disagree": 0}}, "DD-r²SCAN against HSE06": {"on_each_member's_sign": {"agree": 2, "disagree": 0}, "on_each_pair's_order": {"agree": 1, "disagree": 0}, "mean_difference": -0.04, "mean_absolute_difference_as_percent_of_the_mean_size": 25.0, "mean_absolute_difference_in_changes_between_members_as_percent_of_their_mean_size": 57.1}, "HISS against HSE06": {"on_each_member's_sign": {"agree": 2, "disagree": 0}, "on_each_pair's_order": {"agree": 1, "disagree": 0}, "mean_difference": 0.155, "mean_absolute_difference_as_percent_of_the_mean_size": 96.9, "mean_absolute_difference_in_changes_between_members_as_percent_of_their_mean_size": 7.1}, "r²SCAN against HSE06": {"on_each_member's_sign": {"agree": 0, "disagree": 1, "too_close_to_tell": 1}, "on_each_pair's_order": {"agree": 1, "disagree": 0}, "mean_difference": -0.225, "mean_absolute_difference_as_percent_of_the_mean_size": 140.6, "mean_absolute_difference_in_changes_between_members_as_percent_of_their_mean_size": 50.0}}}, {"quantity": "the mean of the two charges' relaxation energies, in eV", "methods_and_checks": ["DFT, in supercells of 120 to 224 sites, with the screened hybrid HSE06, r²SCAN with 1/ε∞ of exact exchange (DD-r²SCAN), the middle-range hybrid HISS and plain r²SCAN. Each has its own band edges and its own curves, along the line between the two charges' minima. A small v is a vacancy. These missed their lab check: 20 in HSE06, mostly in GaN, were too large by 0.17 eV on average (53% of their mean), as an offset and not a factor, though changes within a host were good to 28%."], "members": [{"member": "(+2/+1)", "note": "+1 is never the stable charge. Its own record has further notes.", "HSE06": 0.12, "DD-r²SCAN": 0.12, "HISS": 0.14, "r²SCAN": 0.11}, {"member": "(+1/0)", "note": "+1 is never the stable charge. HSE06's, DD-r²SCAN's and r²SCAN's rest on an extended curve.", "HSE06": 0.39, "DD-r²SCAN": 0.36, "HISS": 0.47, "r²SCAN": 0.31}], "agreement": {"margin": 0.03, "all methods": {"on_each_member's_sign": {"agree": 2, "disagree": 0}, "on_each_pair's_order": {"agree": 1, "disagree": 0}}, "DD-r²SCAN against HSE06": {"on_each_member's_sign": {"agree": 2, "disagree": 0}, "on_each_pair's_order": {"agree": 1, "disagree": 0}, "mean_difference": -0.015, "mean_absolute_difference_as_percent_of_the_mean_size": 5.9, "mean_absolute_difference_in_changes_between_members_as_percent_of_their_mean_size": 11.1}, "HISS against HSE06": {"on_each_member's_sign": {"agree": 2, "disagree": 0}, "on_each_pair's_order": {"agree": 1, "disagree": 0}, "mean_difference": 0.05, "mean_absolute_difference_as_percent_of_the_mean_size": 19.6, "mean_absolute_difference_in_changes_between_members_as_percent_of_their_mean_size": 22.2}, "r²SCAN against HSE06": {"on_each_member's_sign": {"agree": 2, "disagree": 0}, "on_each_pair's_order": {"agree": 1, "disagree": 0}, "mean_difference": -0.045, "mean_absolute_difference_as_percent_of_the_mean_size": 17.6, "mean_absolute_difference_in_changes_between_members_as_percent_of_their_mean_size": 25.9}}}, {"quantity": "the classical barrier to capturing a hole, in eV, where the level is in the gap and the curves give one under 2.5", "methods_and_checks": ["DFT, in supercells of 120 to 224 sites, with the screened hybrid HSE06, r²SCAN with 1/ε∞ of exact exchange (DD-r²SCAN), the middle-range hybrid HISS and plain r²SCAN. Each has its own band edges and its own curves, along the line between the two charges' minima. A small v is a vacancy. These missed their lab check: half of 16 in HSE06 were 0.12 to 2.3 eV where the measured activation energy is under 0.09, so a high one doesn't show that the real capture is slow."], "members": [{"member": "(+2/+1)", "note": "+1 is never the stable charge. Its own record has further notes.", "HSE06": 0.01, "DD-r²SCAN": 0.0, "HISS": 0.08}, {"member": "(+1/0)", "note": "+1 is never the stable charge.", "HSE06": 0.05, "DD-r²SCAN": 0.05, "HISS": 0.02}], "agreement": {"margin": 0.03, "all methods": {"on_each_member's_sign": {"agree": 0, "disagree": 0, "too_close_to_tell": 2}, "on_each_pair's_order": {"agree": 0, "disagree": 1}}, "DD-r²SCAN against HSE06": {"on_each_member's_sign": {"agree": 1, "disagree": 0, "too_close_to_tell": 1}, "on_each_pair's_order": {"agree": 1, "disagree": 0}, "mean_difference": -0.005, "mean_absolute_difference_as_percent_of_the_mean_size": 16.7, "mean_absolute_difference_in_changes_between_members_as_percent_of_their_mean_size": 25.0}, "HISS against HSE06": {"on_each_member's_sign": {"agree": 0, "disagree": 0, "too_close_to_tell": 2}, "on_each_pair's_order": {"agree": 0, "disagree": 1}, "mean_difference": 0.02, "mean_absolute_difference_as_percent_of_the_mean_size": 166.7, "mean_absolute_difference_in_changes_between_members_as_percent_of_their_mean_size": 250.0}}}]}